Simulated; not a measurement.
{"formula": "YFe3CoB", "space_group": "P6/mmm", "property": "magnetic ground state among collinear orders", "method": {"name": "r²SCAN", "program": "dft", "known_error": "On metals of V to Ni other than oxides and halides in our tests, it told rightly whether a magnet has a net moment or is an antiferromagnet in 82 of 96, made strong magnets' net moments 14% too large on average, and gave moments to 13 of 22 that have no magnetic order. Its competing phases and elements may have used any of our builds. Put on one zero, their energies agreed within 0.13 meV per atom in nine of ten, but about one magnetic run in fifty ended in another state."}, "notes": ["The moments are spins alone, and a site's is that within a sphere whose radius is about 0.4 of its atom's shortest bond.", "A label such as Y1 counts that element's sites, in the structure's order.", "r²SCAN puts the magnetic metals Cr, Fe and Co too low in energy beside many of their compounds, so one that has been made can seem unstable, most of all where that element is among its competing phases.", "Plain r²SCAN's moments in the antiferromagnetic metals that we tested were about right where the measured ones are large, but 1 to 2 μB too high where those are about 2 μB or less. Plain r²SCAN also gives moments, small or large, to many metals that have no magnetic order."], "caution": "Some of these results are doubtful; see the notes after them.", "structure": {"cell": {"a": 5.095, "c": 7.022}, "sites": [["Y", "1a", 0, 0, 0], ["Y", "1b", 0, 0, 0.5], ["Fe", "6i", 0.5, 0, 0.2824], ["Co", "2c", "1/3", "2/3", 0], ["B", "2d", "1/3", "2/3", 0.5]], "relaxed_in": "r²SCAN", "starting_structure": "a calculated one from the Open Quantum Materials Database"}, "values": {"magnetic_order": "antiferromagnetic", "kind_of_order_is_decided_in_this_method": true, "net_moment_μB_per_formula_unit": 0.0, "site_moments_μB": {"Y1": [0.31, -0.31], "Fe": [2.51, -2.51], "Co": [1.95, -1.95]}, "list_of_orders": [{"order": "the ground state's order (spins opposed in none of the Co–Fe pairs at 2.47 Å, none of the Co–Co pairs at 2.93 Å and all of the Fe–Fe pairs at 3.06 Å)", "energy_meV_per_magnetic_atom": -7.5}, {"order": "parallel spins", "energy_meV_per_magnetic_atom": 0}, {"order": "spins opposed in 1/6 of the Co–Fe pairs at 2.47 Å, none of the Co–Co pairs at 2.93 Å and 1/3 of the Fe–Fe pairs at 3.06 Å", "energy_meV_per_magnetic_atom": 97}]}, "measured": ["Measured: saturation moment per atom 1.02 μB."], "ground_state": {"method": "r²SCAN", "program": "dft", "energy_above_hull_meV_per_atom": 81}, "notes_on_the_results": {"notes": ["By their coarse meshes of k-points, the list's energies can be several meV off.", "Spins are parallel out to 2.94 Å, and opposed in all of the Fe–Fe pairs at 3.06 Å and in 4/5 at 3.98 Å. The spins form (001) layers 2.0 to 3.1 Å apart, three up and three down.", "This is the lowest state found from 25 collinear starts. The list's distances and energies, per Fe or Co atom, are from rougher runs with fewer k-points, on the structure relaxed from parallel spins. With the two compared states relaxed and with the full k-points, this state lies 9.7 meV per Fe or Co atom below parallel spins. The list leaves out further states, from +113 up."]}}